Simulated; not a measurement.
{"formula": "RhIrIn4", "space_group": "P4/mmm", "property": "electric field gradients and quadrupole couplings", "method": {"name": "r²SCAN", "program": "dft", "known_error": "These runs use's own PAW data, which differ from the ground state's."}, "notes": ["The gradients are for atoms at rest. Vzz is the tensor's principal value of largest size. A coupling is the size of eQVzz/h, for the isotope's tabulated quadrupole moment Q (Stone, IAEA, INDC(NDS)-0833, 2021).", "Spin–orbit coupling is left out, which can move the gradients at and beside Ir and In. In our tests it moved some heavy elements' by next to nothing, and Bi's in Bi₂Se₃ by over half."], "caution": "Some of these results are doubtful; see the notes after them.", "structure": {"cell": {"a": 4.612, "c": 6.001}, "sites": [["Rh", "1a", 0, 0, 0], ["Ir", "1b", 0, 0, 0.5], ["In", "4i", 0, 0.5, 0.2492]], "relaxed_in": "r²SCAN", "starting_structure": "a calculated one from the Alexandria database"}, "values": {"sites": {"Rh": {"Vzz_1e21_V_per_m2": -0.87, "asymmetry": 0.0}, "Ir": {"Vzz_1e21_V_per_m2": -0.64, "asymmetry": 0.0, "Vzz_axis": "along c (towards a neighbouring Rh)", "isotope": "191Ir", "quadrupole_coupling_size_MHz": 12.5, "highest_NQR_line_MHz": 6.26}, "In": {"Vzz_1e21_V_per_m2": 27.1, "asymmetry": 0.58, "isotope": "115In", "quadrupole_coupling_size_MHz": 505, "highest_NQR_line_MHz": 81.9}}}, "ground_state": {"method": "r²SCAN", "program": "dft", "energy_above_hull_meV_per_atom": 33, "magnetic_order": "none"}, "notes_on_the_results": {"notes": ["At Ir, a coarser mesh of k-points changes the gradient by 6%.", "By Löwdin's projections in the DFT code, Ir's d orbitals hold 8.24 electrons, and dxy + dx²−y² − (dxz + dyz)/2 − dz² is +0.07, with z along the axis of Vzz. These counts move charge from anions to cations, so they compare only between sites with like neighbours, and to about 0.03 electron. A positive imbalance makes Vzz more positive, but uneven p orbitals, which aren't counted, often outweigh it.", "The gradient at Ir is less sure than the known error says.", "At Rh and In, a coarser mesh of k-points may change the gradient by up to a quarter, or by 0.04 × 10²¹ V/m² where it is small."]}, "run_times": {"this_property": ["r²SCAN single point with electric field gradients (6 atoms, 3,042 k-points): 48 s on 4 vCPUs (Intel Xeon).", "r²SCAN single point with electric field gradients on a coarser k-mesh as a check (6 atoms, 1,372 k-points): 44 s on 4 vCPUs (Intel Xeon).", "r²SCAN single point (6 atoms, 720 k-points): 17 s on 4 vCPUs (AMD EPYC).", "Together these used 7.3 vCPU-minutes."]}}